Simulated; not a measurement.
{"formula": "Cr3BO6", "space_group": "Pnma", "property": "band gap and magnetic moments under pressure", "method": {"name": "r²SCAN+U (U = 1 eV on Cr), from cells of slightly less and more volume with the shape and atoms relaxed, at 0 K", "program": "dft", "known_error": "In our tests of r²SCAN on nine mostly stiff crystals without moments, the gap's dE/d ln V was on average 1.0 eV from the measured one and its dE/dP 7 meV per GPa, though a soft crystal's error per GPa can be many times that, and those tests say nothing of a magnet's slopes."}, "notes": ["The remaining notes are on the crystal's structure and ground state.", "In our tests on oxides, the gap in r²SCAN with a U missed measured ones by 0.5 eV on average, and was about as often too wide as too narrow.", "r²SCAN+U can choose the wrong magnetic order, or give one to a crystal that really has none."], "caution": "The crystal's structure or ground state is in some doubt; see the notes after the results.", "values": {"gap_slope_with_pressure_meV_per_GPa": 14.2, "gap_slope_with_log_volume_eV": -3.12, "least_direct_gap_slope_with_log_volume_eV": -3.11, "log_moment_slope_with_log_volume": 0.22, "hydrostatic_bulk_modulus_GPa": 219}, "structure": {"cell": {"a": 9.891, "b": 8.406, "c": 4.426}, "sites": [["Cr", "4c", 0.0954, 0.25, 0.0228], ["Cr", "8d", 0.1282, 0.5695, 0.5016], ["B", "4c", 0.2787, 0.25, 0.5793], ["O", "4c", 0.2769, 0.25, 0.2535], ["O", "4c", 0.4186, 0.25, 0.7162], ["O", "8d", 0.0326, 0.0815, 0.2664], ["O", "8d", 0.2112, 0.1098, 0.7278]], "relaxed_in": "r²SCAN+U (U = 1 eV on Cr)", "starting_structure": "a measured one from the Crystallography Open Database"}, "ground_state": {"method": "r²SCAN+U", "program": "dft", "energy_above_hull_meV_per_atom": 21, "band_gap_eV": 2.7, "magnetic_order": "antiferromagnetic", "kind_of_order_is_decided_in_this_method": false}, "notes_on_the_results": {"notes": ["With 2% less and more volume (steps of 0.02 in ln V), and the shape and atoms relaxed, in the same magnetic order, the pressure changes by +4.58 and −4.18 GPa, which is a bulk modulus of 219 GPa. Each 1% of volume changes a by 0.37%, b by 0.33% and c by 0.29%.", "The r²SCAN+U gap changes by +61 meV when squeezed and by −64 meV when stretched, so dE/d ln V is −3.12 eV and dE/dP is 14.2 meV per GPa.", "The least direct gap changes by +61 meV when squeezed and by −64 meV when stretched, so its dE/d ln V is −3.11 eV and its dE/dP is 14.2 meV per GPa.", "The integral of the spin density's size, which is 0.90 μB per atom, changes by −0.44% when squeezed and by +0.44% when stretched, so d ln m/d ln V is 0.22.", "The remaining notes are on the crystal's structure and ground state.", "The magnetic order is undecided, since the lowest states are too close to rank with confidence.", "The gap depends on the order: in r²SCAN+U and on the same k-points, another state, with a net moment of 3.0 μB per formula unit, has a gap that is 0.14 eV narrower.", "In its magnetic order, a distortion shifts atoms by up to 0.01 Å, which is averaged out in the structure that is given."]}, "run_times": {"this_property": ["r²SCAN+U relaxation in a fixed cell, 7 runs (40 atoms, 108 k-points, spin-polarised): from 85 s (1 step) to 3.9 min (5 steps) on 16 vCPUs (AMD EPYC), summing to 21 min.", "r²SCAN+U single point with band energies, 3 runs (40 atoms, 108 k-points, bands at 80 k-points, spin-polarised): 2.0 to 2.1 min each on 16 vCPUs (AMD EPYC), summing to 6.2 min.", "Together these used 7.2 vCPU-hours."]}}